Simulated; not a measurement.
{"formula": "SnS2", "space_group": "P-3m1", "property": "the electronic and static permittivities, Born charges and optical vibrations at Γ", "method": {"name": "the dielectric response, starting from the crystal as relaxed in RPBE", "program": "our DFT code", "run_in": "RPBE", "as_run": ["Our DFT code calculated the response to a field and the vibrations at Γ by perturbation theory in RPBE, for the relaxed crystal. The k-mesh may be coarse for the vibrations. It wasn't refined further, since a small error in their forces would change the static permittivity by under 4%."], "by_quantity": ["birefringence: RPBE, of the electrons alone, at long wavelengths; in size", "refractive index: RPBE, of the electrons alone, at long wavelengths"], "in_general": "Perturbation theory gives the electronic permittivity and, except in most magnets, the Born charges. Where it can't take the ground state's functional, another stands in. Harmonic vibrations give the ions' part. Against measurements, r²SCAN's electronic permittivity was typically 5% off (HSE06's 2%), at worst 31% high or 66% low, and the top frequency 3%. Across 120 crystals, r²SCAN's static permittivity was typically 4% off below 20, and 21% above. Our DFT code gives the electrons' response and force constants. A repeat uses VASP. Our own scripts take slopes where runs give only forces or Berry phases, impose symmetry and sum rules, find the modes, and apply Gonze and Lee's formulas."}, "notes": ["Our DFT code calculated the response to a field and the vibrations at Γ by perturbation theory in RPBE, for the relaxed crystal. The k-mesh may be coarse for the vibrations. It wasn't refined further, since a small error in their forces would change the static permittivity by under 4%."], "caution": "Some of these results are doubtful; see the notes after them.", "structure": {"cell": {"a": 3.739, "c": 7.831}, "sites": [["Sn", "1a", 0, 0, 0], ["S", "2d", "1/3", "2/3", 0.189]], "relaxed_in": "RPBE", "starting_structure": "a measured one from the Crystallography Open Database"}, "values": {"electronic_permittivity": 5.11, "static_permittivity": 10.9, "refractive_index": 2.26, "birefringence": 0.927, "lowest_optical_vibration_at_Γ_in_cm⁻¹": 183, "highest_vibration_at_Γ_without_the_longitudinal_shift_in_cm⁻¹": 330, "highest_vibration_at_Γ_with_the_longitudinal_shift_in_cm⁻¹": 336}, "notes_on_the_results": {"notes": ["Electronic permittivity ε∞, with the ions held: 6.38 in the plane of a and b and 2.56 along c, with a mean of 5.11. Well below the gap and above the vibrations, the mean gives a refractive index of 2.260, and the birefringence is 0.927, with the lower index for a field along c.", "Born charges in e, as means over directions: Sn +3.59 (principal values +0.92, +4.93 and +4.93), S −1.79 (principal values −2.46, −2.46 and −0.46).", "Static permittivity, with the ions free and the cell held: 15.1 in the plane of a and b and 2.65 along c, with a mean of 10.9. Of the 5.83 that the ions add to the mean, 5.80 comes from the vibration at 187 cm⁻¹ (kinetic energy 65% S and 35% Sn). The polar vibrations' mean frequency, weighted by what each adds and taken over inverse squares, is 187 cm⁻¹.", "Optical vibrations at Γ, without the longitudinal shift, in cm⁻¹: 183 (×2), 187* (×2), 289, 330*. Those marked * are infrared-active. The lowest one's kinetic energy is 100% S, and the highest one's 65% S and 35% Sn. With the field that a long polar wave brings, the highest frequency in any direction is 336 cm⁻¹."], "on_the_method": {"caveats": ["Its layers, chains or molecules are all but unbound in this functional, so its volume probably depends on where the relaxation stopped."]}}, "run_times": {"this_calculation": ["Our DFT code, RPBE DFPT Γ-point phonons, permittivity and Born charges with their ground state (3 atoms, 196 k-points, 256-point k-mesh for the field's response in a reduced basis): 33 s on 4 vCPUs (Intel Xeon)."]}}